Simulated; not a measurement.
{"formula": "Sc2O3", "space_group": "Ia-3", "property": "a dopant's or impurity's charge states, levels and formation energy", "of": {"defect": "S on O's site"}, "series": ["Guests on O's site in Sc2O3 (Ia-3)", "S on O's site in different crystals"], "results": {"r²SCAN": {"method": {"name": "r²SCAN supercell at one k-point, searched from several starting structures in PBEsol, corrected for its size, and set against HSE06's band edges, with the energies of the states that are stable or nearly so from a larger supercell of 160 atoms", "program": "VASP 6.6.1 for the supercells and the alignment of the band edges, and our DFT code for the host's permittivities, gap in HSE06 and competing phases, with our own scripts for the search, the relaxations and the size correction", "known_error": "As it's run here, against 16 measured levels of s and p elements on a site (12 in Si or Ge), this method was 0.09 eV off on average, or 7% of the gap (34% at worst), where guessing mid-gap is 31% off. That passed our mark. It gave no value for 2 more. The tests of the method as it's run here weren't blind: the calculation, and our rules for which values count, were refined after results on those cases had been seen, though nothing was fitted to them. Formation energies were checked only for 8 interstitial 3d metals in Si, and were 0.43 eV (16%) from measured ones on average, and mostly too low.", "formation_energies": "They are VASP's, all lowered by 0.20 eV, which is our DFT code's difference from it on single points at a charge of 0, each with its own elements. That is because VASP's PAW files here are lighter. At a charge of +6 the shifted energy still lies about 0.23 eV above our DFT code's."}, "values": {"host_band_gap_in_HSE06_eV": 5.69, "stable_charges": [6, 4, 2, 0], "further_charges_may_be_stable": true, "transition_levels": [{"charges": "+6/+4", "above_valence_band_eV": 0.77, "below_conduction_band_eV": 4.93}, {"charges": "+4/+2", "above_valence_band_eV": 1.45, "below_conduction_band_eV": 4.24}, {"charges": "+2/0", "above_valence_band_eV": 1.89, "below_conduction_band_eV": 3.8}], "formation_energy_with_fermi_level_at_valence_band_top_eV": {"+6": -6.03, "+5": -5.04, "+4": -4.5, "0": 2.18}, "formation_energy_with_fermi_level_in_mid_gap_eV": 2.18, "growth_for_these_energies": {"favours_the_defect": "most", "chemical_potentials_from_elements_at_0_K_eV": {"S": 0.0}, "in_equilibrium_with": ["solid Sc₂O₂S from the Materials Project"]}}, "bader_charges": {"method": "Bader's partition of r²SCAN's density in our DFT code, on VASP's structures and spins, in units of e. They are usually much smaller than formal charges.", "by_the_cell's_charge": {"+6": {"guest": 2.58, "atom_that_it_replaces": -1.4, "nearest_neighbours": [{"element": "O", "count": 3, "mean_charge": -1.4, "in_the_perfect_crystal": -1.4}]}, "+4": {"guest": 1.15, "atom_that_it_replaces": -1.4, "nearest_neighbours": [{"element": "O", "count": 2, "mean_charge": -1.32, "in_the_perfect_crystal": -1.4}]}, "+2": {"guest": -0.21, "atom_that_it_replaces": -1.4, "nearest_neighbours": [{"element": "O", "count": 1, "mean_charge": -1.24, "in_the_perfect_crystal": -1.4}]}, "0": {"guest": -1.22, "atom_that_it_replaces": -1.4, "nearest_neighbours": [{"element": "Sc", "count": 4, "mean_charge": 2.03, "in_the_perfect_crystal": 2.1}, {"element": "O", "count": 1, "mean_charge": -1.38, "in_the_perfect_crystal": -1.4}]}}}, "second_code": {"method": "Our DFT code repeated the stable states in r²SCAN as single points on VASP's structures and spins, with its own PAW files and its own energies of the elements. It then searched each for a lower electronic state, with the spin free and the atoms held. The structures, the band edges, any change in a larger supercell and any hydrogen-like estimate are taken from the first calculation, so those aren't checked.", "levels_above_valence_band": {"(+6/+4)": {"VASP_eV": 0.77, "dft_eV": 0.85}, "(+4/+2)": {"VASP_eV": 1.45, "dft_eV": 1.46, "difference_as_percent_of_the_gap": 0.2}, "(+2/0)": {"VASP_eV": 1.89, "dft_eV": 1.9, "difference_as_percent_of_the_gap": 0.2}}, "formation_energy_from_the_elements_in_mid_gap": {"VASP_eV": 4.98, "dft_eV": 4.78, "difference_as_percent": -4.1}, "search_by_charge": {"+6": "It found no state more than 0.05 eV lower.", "+4": "It found no state more than 0.05 eV lower.", "+2": "It found no state more than 0.05 eV lower.", "0": "It found no state more than 0.05 eV lower."}}, "g0w0": {"method": "Our DFT code ran G₀W₀ from r²SCAN, without spin–orbit coupling, on the host's own cell, with a k-mesh of 2×2×2, and on the defect's closed shells, with the supercell's 80 sites and one k-point. A closed shell's quasiparticle gives the level with the atoms held, and our own code corrects that for the cell's size, taking its charge as a point. VASP's energy of the relaxation that follows is added where an electron leaves, and subtracted where one arrives. A level that takes several electrons at once is the mean of its steps. These levels weren't converged in the cell's size or checked against measurements, and a d or f level can depend strongly on the functional from which G₀W₀ starts.", "host's_gap_eV": 6.34, "levels": {"(+6/+4)": {"r²SCAN's_level_as_percent_of_HSE06's_gap": 13, "G₀W₀'s_level_above_its_valence_band_eV": 0.94, "as_percent_of_its_gap": 15, "steps": [{"from_charge": 6, "to_charge": 5, "G₀W₀'s_level_with_the_atoms_held_eV": 4.24, "change_in_a_larger_supercell_eV": -0.18}, {"from_charge": 4, "to_charge": 5, "G₀W₀'s_level_with_the_atoms_held_eV": -0.39, "change_in_a_larger_supercell_eV": -0.01}]}, "(+4/+2)": {"r²SCAN's_level_as_percent_of_HSE06's_gap": 25, "no_value_in_G₀W₀": "Some of the charge went to a band."}, "(+2/0)": {"r²SCAN's_level_as_percent_of_HSE06's_gap": 33, "G₀W₀'s_level_above_its_valence_band_eV": 2.12, "as_percent_of_its_gap": 33, "steps": [{"from_charge": 2, "to_charge": 1, "G₀W₀'s_level_with_the_atoms_held_eV": 4.5, "r²SCAN's_relaxation_energy_eV": 1.93, "change_in_a_larger_supercell_eV": -0.04}, {"from_charge": 0, "to_charge": 1, "G₀W₀'s_level_with_the_atoms_held_eV": 0.89, "r²SCAN's_relaxation_energy_eV": 0.83, "change_in_a_larger_supercell_eV": -0.02}]}}}}, "HSE06": {"method": {"name": "HSE06 supercell at one k-point, with the atoms relaxed from where r²SCAN left them after a search in PBEsol, and corrected for its size, with r²SCAN's changes of energy in a larger supercell of 160 atoms", "program": "Our DFT code, after the semilocal runs in VASP 6.6.1, with our own scripts for the search, the relaxations and the size correction", "known_error": "As it's run here, against 18 measured levels of s and p elements on a site (13 in Si or Ge), this method was 0.08 eV off on average, or 9% of the gap (36% at worst), and mostly too high, where guessing mid-gap is 32% off. That passed our mark. The tests of the method as it's run here weren't blind: the calculation, and our rules for which values count, were refined after results on those cases had been seen, though nothing was fitted to them."}, "values": {"host_band_gap_eV": 5.71, "stable_charges": [6, 4, 2, 0], "further_charges_may_be_stable": true, "transition_levels": [{"charges": "+6/+4", "above_valence_band_eV": 0.98, "below_conduction_band_eV": 4.74}, {"charges": "+4/+2", "below_conduction_band_eV": 4.13}, {"charges": "+2/0", "above_valence_band_eV": 2.03, "below_conduction_band_eV": 3.68}]}}, "DD-RSH-CAM": {"method": {"name": "DD-RSH-CAM supercell at one k-point, with the atoms relaxed from where r²SCAN left them after a search in PBEsol, and corrected for its size, with r²SCAN's changes of energy in a larger supercell of 160 atoms", "program": "Our DFT code, after the semilocal runs in VASP 6.6.1, with our own scripts for the search, the relaxations and the size correction", "known_error": "As it's run here, against 16 measured levels of s and p elements on a site (13 in Si or Ge), this method was 0.10 eV off on average, or 10% of the gap (42% at worst), and mostly too high, where guessing mid-gap is 31% off. That passed our mark. It gave no value for 2 more. The tests of the method as it's run here weren't blind: the calculation, and our rules for which values count, were refined after results on those cases had been seen, though nothing was fitted to them."}, "values": {"host_band_gap_eV": 7.28, "stable_charges": [6, 4, 2, 0], "further_charges_may_be_stable": true, "transition_levels": [{"charges": "+6/+4", "above_valence_band_eV": 1.92, "below_conduction_band_eV": 5.36}, {"charges": "+4/+2", "above_valence_band_eV": 2.41, "below_conduction_band_eV": 4.87}, {"charges": "+2/0", "above_valence_band_eV": 2.85, "below_conduction_band_eV": 4.43}]}}}, "formation_energy_from_the_elements_in_mid_gap": {"about": "The guest comes from its element at 0 K, and any atom that it replaces returns to its own, so no compound limits their chemical potentials. The Fermi level is in the middle of HSE06's gap, and each method has its own lowest charge there. The elements have r²SCAN's structures and magnetic orders in each method, but for weak moments and moves worth under 0.05 eV, and any change that r²SCAN found in a larger supercell is added in each. Unless it's noted otherwise, the r²SCAN and rev-vdW-DF2 values are VASP's, shifted by our DFT code's difference from it on single points in r²SCAN. The HSE06 value comes from the same code and supercells as its levels, with no dispersion forces. The rev-vdW-DF2 value comes from single points in VASP on r²SCAN's structures and spins, at each charge within 0.5 eV of the lowest in r²SCAN. HSE06's and rev-vdW-DF2's formation energies haven't been checked against measurements. The shift of VASP's values is 0.20 eV downwards.", "r²SCAN": {"program": "VASP, shifted towards our DFT code", "charge": 0, "energy_eV": 4.78}, "HSE06": {"program": "our DFT code", "charge": 0, "energy_eV": 4.64, "by_charge_with_fermi_level_at_valence_band_top_eV": {"+6": -4.54, "+4": -2.59, "+2": 0.57, "0": 4.64}}, "rev-vdW-DF2": {"program": "VASP, shifted towards our DFT code", "charge": 0, "energy_eV": 4.66}, "agreement": {"on_the_sign": "they agree", "spread_eV": 0.14, "spread_as_percent_of_the_mean_size": 3}}, "explaining_quantities": {"about": "These are for the first supercell, and the charges that came out stable, except those whose energy is only an estimate. Each functional relaxes from the last one's structure, and stops once it's predicted to gain under 8 meV more (16 in r²SCAN, after its first step), so distances may be a few hundredths of an Å off its own minimum, or still the last one's. One k-point can split bonds that should be equal, by as much as 6% for a soft centre in a narrow gap, and so a splitting of that size doesn't show a real distortion. A guest's move off its site may be false too. Orbitals are Kohn–Sham ones at the supercell's one k-point, which misses the band edges, and count from that functional's own valence-band top with no correction for the cell's charge, so they aren't transition levels. The nearest atoms needn't all be bonded.", "host_band_edges_on_r²SCAN's_structure_with_the_mean_potentials_aligned": {"r²SCAN": {"valence_band_top_eV": 0.0, "conduction_band_bottom_eV": 4.45}, "HSE06": {"valence_band_top_eV": -0.68, "conduction_band_bottom_eV": 5.02}}, "host_static_permittivity_in_r²SCAN_principal_values": [15.6, 15.6, 15.6], "r²SCAN": {"moments_and_shares": "within VASP's atomic spheres", "nearest_atoms_of_the_replaced_atom_Å": {"Sc": [2.08, 2.12, 2.12, 2.16]}, "by_charge": {"+6": {"nearest_atoms_Å": {"O": [1.54, 1.55, 2.8]}, "guest_off_its_site_Å": 1.77, "largest_move_of_a_host_atom_Å": 1.51, "the_cell's_moment_μB": 0, "highest_filled_orbital": {"eV": -0.12, "percent_on_the_guest": 0}, "lowest_empty_orbital": {"eV": 3.82, "percent_on_the_guest": 13}}, "+4": {"nearest_atoms_Å": {"O": [2.79], "Sc": [2.49]}, "guest_off_its_site_Å": 1.82, "largest_move_of_a_host_atom_Å": 1.53, "the_cell's_moment_μB": 0, "highest_filled_orbital": {"eV": 0.51, "percent_on_the_guest": 36}, "lowest_empty_orbital": {"eV": 3.75, "percent_on_the_guest": 11}}, "+2": {"nearest_atoms_Å": {"O": [1.69], "Sc": [2.33, 2.51, 2.54]}, "guest_off_its_site_Å": 0.78, "largest_move_of_a_host_atom_Å": 0.47, "the_cell's_moment_μB": 0, "highest_filled_orbital": {"eV": 0.04, "percent_on_the_guest": 23}, "lowest_empty_orbital": {"eV": 3.18, "percent_on_the_guest": 24}}, "0": {"no_atom_moved_in_this_functional": true, "nearest_atoms_Å": {"Sc": [2.31, 2.37, 2.38, 2.49], "O": [2.67, 2.83]}, "guest_off_its_site_Å": 0.31, "largest_move_of_a_host_atom_Å": 0.32, "the_cell's_moment_μB": 0, "highest_filled_orbital": {"percent_on_the_guest": 38}, "lowest_empty_orbital": {"eV": 4.61, "percent_on_the_guest": 0}}}}, "HSE06": {"moments_and_shares": "Hirshfeld's and Voronoi's, in our DFT code", "nearest_atoms_of_the_replaced_atom_Å": {"Sc": [2.08, 2.12, 2.12, 2.15]}, "by_charge": {"+6": {"nearest_atoms_Å": {"O": [1.54, 1.54, 2.81]}, "guest_off_its_site_Å": 1.79, "the_cell's_moment_μB": 0, "highest_filled_orbital": {"eV": -0.13, "percent_on_the_guest": 0}, "lowest_empty_orbital": {"eV": 5.06, "percent_on_the_guest": 22}}, "+4": {"nearest_atoms_Å": {"O": [2.8], "Sc": [2.48]}, "guest_off_its_site_Å": 1.85, "largest_move_of_a_host_atom_Å": 1.51, "the_cell's_moment_μB": 0, "highest_filled_orbital": {"eV": 0.78, "percent_on_the_guest": 43}, "lowest_empty_orbital": {"eV": 5.08}}, "+2": {"nearest_atoms_Å": {"O": [1.68], "Sc": [2.33, 2.53, 2.54]}, "guest_off_its_site_Å": 0.79, "largest_move_of_a_host_atom_Å": 0.47, "the_cell's_moment_μB": 0, "highest_filled_orbital": {"eV": 0.24}, "lowest_empty_orbital": {"eV": 4.58}}, "0": {"nearest_atoms_Å": {"Sc": [2.32, 2.37, 2.37, 2.49], "O": [2.7, 2.82]}, "guest_off_its_site_Å": 0.3, "largest_move_of_a_host_atom_Å": 0.33, "the_cell's_moment_μB": 0, "highest_filled_orbital": {"eV": 0.97, "percent_on_the_guest": 47}, "lowest_empty_orbital": {"eV": 5.88, "percent_on_the_guest": 2}}}}, "DD-RSH-CAM": {"moments_and_shares": "Hirshfeld's and Voronoi's, in our DFT code", "nearest_atoms_of_the_replaced_atom_Å": {"Sc": [2.08, 2.12, 2.12, 2.15]}, "by_charge": {"+6": {"nearest_atoms_Å": {"O": [1.52, 1.53], "Sc": [2.8]}, "guest_off_its_site_Å": 1.81, "largest_move_of_a_host_atom_Å": 1.49, "the_cell's_moment_μB": 0, "highest_filled_orbital": {"eV": -0.13, "percent_on_the_guest": 2}, "lowest_empty_orbital": {"eV": 6.45, "percent_on_the_guest": 20}}, "+4": {"nearest_atoms_Å": {"O": [2.82], "Sc": [2.49]}, "guest_off_its_site_Å": 1.87, "largest_move_of_a_host_atom_Å": 1.49, "the_cell's_moment_μB": 0, "highest_filled_orbital": {"eV": 1.06, "percent_on_the_guest": 46}, "lowest_empty_orbital": {"eV": 6.41, "percent_on_the_guest": 17}}, "+2": {"nearest_atoms_Å": {"O": [1.66], "Sc": [2.33, 2.53, 2.55]}, "guest_off_its_site_Å": 0.81, "largest_move_of_a_host_atom_Å": 0.48, "the_cell's_moment_μB": 0, "highest_filled_orbital": {"eV": 0.45, "percent_on_the_guest": 41}, "lowest_empty_orbital": {"eV": 5.96}}, "0": {"nearest_atoms_Å": {"Sc": [2.32, 2.37, 2.38, 2.5], "O": [2.7, 2.82]}, "guest_off_its_site_Å": 0.31, "largest_move_of_a_host_atom_Å": 0.34, "the_cell's_moment_μB": 0, "highest_filled_orbital": {"eV": 1.27, "percent_on_the_guest": 51}, "lowest_empty_orbital": {"eV": 7.42, "percent_on_the_guest": 2}}}}}, "structure": {"host": {"relaxed_in": "r²SCAN", "relaxed_by": "our DFT code", "cell": {"a": 9.834}, "sites": [["Sc", "8a", 0, 0, 0], ["Sc", "24d", 0.2859, 0, 0.25], ["O", "48e", 0.0955, 0.1415, 0.6312]], "starting_structure": "a measured one from the Crystallography Open Database"}, "defect_in_r²SCAN": {"supercell_vectors_Å": [[0.0, 0.0, -9.834], [0.0, 9.834, 0.0], [9.834, 0.0, 0.0]], "the_16_nearest_atoms_from_the_guest_by_charge_Å": {"+6": [["O", -0.55, 0.54, -1.29], ["O", -0.71, 0.65, 1.21], ["O", -0.63, -1.41, 0.17], ["O", 2.04, -1.91, -0.19], ["Sc", -2.5, -0.56, 1.19], ["Sc", 0.69, 2.26, 1.64], ["Sc", 1.49, -1.42, -2.08], ["O", -0.23, 3.09, 0.06], ["Sc", 2.76, -0.64, 1.32], ["Sc", -1.93, 2.29, -1.11], ["O", -3.13, 0.73, -0.34], ["O", 1.95, 0.46, -2.57], ["O", -0.4, -1.93, -2.61], ["O", 1.84, 0.79, 2.6], ["Sc", 0.7, -3.13, 0.97], ["Sc", -1.91, -2.67, -1.3]], "+4": [["O", -0.79, -1.23, 0.68], ["O", -0.85, 0.63, -1.22], ["Sc", 1.44, -1.41, -1.46], ["O", 1.98, -1.91, 0.44], ["O", 1.93, 0.5, -1.99], ["O", -0.46, -1.99, -1.96], ["Sc", 0.39, 1.96, 2.26], ["Sc", -2.39, -0.49, 1.93], ["O", -0.37, 3.02, 0.69], ["Sc", -2.01, 2.32, -0.54], ["O", -0.8, 0.36, 3.01], ["O", -3.11, 0.76, 0.35], ["Sc", -1.98, -2.66, -0.65], ["Sc", 0.58, 1.97, -2.72], ["Sc", 2.72, -0.66, 1.95], ["Sc", 0.59, -3.07, 1.57]], "+2": [["O", -1.18, 1.2, 0.19], ["Sc", -0.53, 0.51, 2.21], ["Sc", 2.15, 0.26, -1.27], ["Sc", -0.54, -2.15, -1.23], ["O", 0.83, -1.05, -2.48], ["O", 0.95, 1.7, -2.09], ["O", -1.93, -0.77, -2.08], ["Sc", 1.65, -2.03, 1.46], ["O", 2.99, -0.99, 0.27], ["O", 0.92, -0.73, 2.94], ["Sc", -0.45, 2.99, -1.14], ["Sc", -0.49, 0.45, -3.2], ["O", -1.82, -1.08, 2.52], ["O", 0.89, -3.19, -0.12], ["Sc", -3.03, 0.73, -1.15], ["O", 0.8, 2.05, 2.53]], "0": [["Sc", -0.89, 0.95, 1.9], ["Sc", 1.87, 0.55, -1.36], ["Sc", -0.77, -1.8, -1.36], ["Sc", 1.35, -1.65, 1.29], ["O", -1.79, 1.97, 0.22], ["O", 0.56, -0.72, -2.68], ["O", 0.6, -0.33, 2.85], ["O", 2.87, -0.7, 0.17], ["O", 0.63, -2.94, -0.25], ["O", 0.66, 2.02, -2.17], ["O", -2.19, -0.4, -2.17], ["O", -2.11, -0.68, 2.4], ["O", -2.06, -2.58, 0.17], ["O", 2.78, 2.0, -0.26], ["O", 0.5, 2.41, 2.42], ["Sc", -0.77, 0.8, -3.28]]}}}, "notes": {"on all the methods": ["Charges from +6 to −2 were calculated, in a supercell of 80 atoms whose images lie 9.8 Å apart. There, at one mean-value k-point, away from Γ, VASP relaxed 129 defect structures with PBEsol, and then, with r²SCAN, the best at each charge that the defect held. A relaxation stops, often at its first step in the second functional, once it is predicted to gain under 4 meV more in the first or 8 meV in the second (16 after its first step), and that gain is counted. One that runs out of steps may have up to 50 meV left. The size correction (after Kumagai and Oba) uses a static permittivity of 15.6. Of the structures in PBEsol, 48 began from random distortions, at charges of +6, +5, +4, +2, +1 and 0, and four of these came to no usable end. Where PBEsol left other forms near the best there, the lowest few were relaxed in r²SCAN too. Last, twelve in PBEsol began from the best structure of a nearby charge. That stage found no clearly lower state that is counted.", "No charge more positive than +6 was calculated, though it may reach one, so a level may be missing, and the formation energy too high.", "An electron that might trap itself beside it wasn't sought.", "Only the nearest neighbours are listed, so longer bonds may be left out.", "Every value leaves out spin–orbit coupling, which in r²SCAN hardly changes the host's gap.", "The host was relaxed with its symmetry kept. On a coarser k-mesh that both codes took, VASP's gap with the supercell's PAW files differs from our DFT code's in HSE06 by −0.010 eV (−0.2%), and in DD-RSH-CAM by +0.015 eV (+0.2%).", "DD-RSH-CAM's share of exact exchange comes from the electronic permittivity in r²SCAN, and wasn't made self-consistent. Fitted to the screening in the random-phase approximation on r²SCAN's bands, its inverse range is 1.45 Å⁻¹.", "The search can still miss a lower structure. In 91 settled defects of a random sample, twelve further random starting structures at each charge that they held lowered the least energy at some Fermi level by over 0.1 eV in 11, in r²SCAN's first supercell. The median of those falls was 0.4 eV (17% of the gap), and the largest 1.9 eV. Counting unstable charges too, 27 of 424 states fell by over 0.1 eV. This record's values include no such further random structures.", "To scale any error here, 0.1 eV is 1.8% of this crystal's gap in HSE06. The tests and other runs of ours that the methods' notes cite mostly used earlier builds of the programs."], "on r²SCAN": ["Aligned by the mean electrostatic potential, HSE06's valence-band top lies 0.68 eV below r²SCAN's, and its conduction-band bottom 0.57 eV above r²SCAN's, whose gap is 4.45 eV with the supercell's settings. Unless it is said below, a deep level stays put while those edges move, so its depth changes by that edge's shift.", "With r²SCAN, VASP also relaxed the states that are stable or nearly so in a larger supercell, of 160 atoms whose images lie 13.9 Å apart, and corrected them likewise. That changed their energies by +0.29 eV at +6, +0.11 eV at +5, +0.10 eV at +4, +0.15 eV at +3, +0.02 eV at +2, −0.02 eV at +1, −0.05 eV at +1 with the hole trapped and −0.04 eV at 0. The results include those changes, while the structures and the relaxation that follows a capture are the first cell's. Any other charge takes the change of the nearest one that was repeated without a trapped carrier. Counting from the valence-band top, the first cell alone gave (+6/+4) at 0.86 eV; (+4/+2) at 1.49 eV; (+2/0) at 1.92 eV.", "The level (+6/+4) takes more than one electron at once (negative U), and there the charge +5 lies 0.23 eV higher. The level (+4/+2) takes more than one electron at once (negative U), and there the charge +3 lies 1.14 eV higher. The level (+2/0) takes more than one electron at once (negative U), and there the charge +1 lies 0.18 eV higher with its hole self-trapped (and its self-interaction taken out).", "At a charge of 0, it has 4 Sc at 2.31 to 2.49 Å and 1 O at 2.67 Å, where O had 4 Sc at 2.08 to 2.16 Å and 1 O at 2.84 Å, and lies 0.3 Å off the site. At a charge of +2, it has 1 O at 1.69 Å, where O had 4 Sc at 2.08 to 2.16 Å (of which 4 Sc are now 2.33 to 3.00 Å away), and lies 0.8 Å off the site. At a charge of +6, it has 3 O at 1.50 to 1.55 Å, where O had 4 Sc at 2.08 to 2.16 Å (of which 4 Sc are now 2.87 to 3.91 Å away), and lies 1.8 Å off the site, and one Sc atom has moved 1.5 Å away from the defect's site.", "The following capture's numbers are only for information, and aren't settled, since one of its two states is never stable. At a charge of +1 the defect can capture an electron from the conduction-band bottom, which frees 3.98 eV. The atoms then move, by 1.8 amu^½ Å in mass-weighted distance, and give 1.11 eV to phonons, so the emission peaks at 2.88 eV. Of that relaxation, 0.31 eV is the correction for the cell's size, mostly for the ions' polarisation beyond it. The motion and its forces are only those within the cell. By the forces that set off that motion, the phonons' mean energy is 62 meV, and so the Huang–Rhys factor is 18. That makes the band 0.62 eV wide at half its height in the cold, and 0.68 eV at 300 K. The two states' parabolas cross 1.9 eV up, which is the classical barrier to capture without light. Any error in HSE06's gap passes into these energies. This capture is at the level (+1/0), 1.71 eV above the valence-band top and 3.98 eV below the conduction-band bottom. That isn't among the levels above, since the state at a charge of +1 misses being stable by 0.18 eV where it comes nearest. In that state the hole traps itself. 38% of its orbital is on one S, with 29% on one O nearby. The S's 4 bonds to Sc, of 2.31 to 2.49 Å, lengthen by between 0.02 and 0.20 Å. The S moves 0.20 Å relative to those neighbours.", "At a charge of +6 the correction for the cell's size is 4.3 eV. It takes the charge as a point, and hasn't been tested here at so high a charge, so what rests on that state is less sure than usual.", "With the Fermi level at the valence-band top, the formation energy is −1.92 eV at a charge of +3 and 0.47 eV at +1. By these runs those charges are never stable.", "O₂ is taken as no richer than at 1000 K and 1 bar, and all else is at 0 K. With the Fermi level less than 1.13 eV above the valence-band top its energy is below zero, so it would form until it had pushed the Fermi level back.", "The size correction reaches 4.3 eV in the first supercell, so the energy at a charge of +6, +5 and +4 is less sure. HSE06 often makes so wide a gap too narrow, by a few tenths of an eV or, in the widest, by over 2 eV, so levels may lie further from one edge or both than is given, and one just inside the true gap may be missed. The edges' error also passes into the formation energies of charged states, and of those with a shallow or localised carrier.", "The chemical potentials rest on energies at 0 K in r²SCAN, by our DFT code, of the elements, the host and any competing phases, each relaxed within its symmetry and searched for lower magnetic states in small cells. Those phases were picked from lists of known and predicted crystals by earlier calculations and learned potentials' estimates, so one may have been missed. Unmeasured cells that seem to be only the host with a little of the guest weren't counted.", "The formation energy depends only on the difference between the two chemical potentials, and other pairs may give the same."], "on HSE06": ["Our DFT code then relaxed the perfect cell and eight of the defect's structures in HSE06, on the same lattice. The perfect cell's atoms moved by up to 0.01 Å, which gained 0.01 eV, and the defect's structures were given the same moves beforehand. The valence-band top and the gap of 5.71 eV are HSE06's by our DFT code for the crystal's own cell, whose atoms were relaxed likewise, but on a k-mesh and with its symmetry kept. That widened the gap by 0.02 eV.", "At each structure's end our DFT code searched for a lower electronic state, with the net spin free. The atoms were held in that search, so it can miss a state that is lower only once they have moved. For the states that count it found none more than 0.03 eV lower.", "With r²SCAN, VASP also relaxed the states that are stable or nearly so in a larger supercell, of 160 atoms whose images lie 13.9 Å apart, and corrected them likewise. That changed their energies by +0.29 eV at +6, +0.11 eV at +5, +0.10 eV at +4, +0.15 eV at +3, +0.02 eV at +2, −0.05 eV at +1 and −0.04 eV at 0. HSE06 wasn't run in that cell, and its energies at those charges are given the same changes. Any other charge takes the change of the nearest one that was repeated without a trapped carrier. Where its own hole is spread and not trapped, that state takes the change of the one without it.", "As the Fermi level rises through the gap, the defect's charge goes from +6 to +4, then +2, then 0. (+6/+4) lies 0.98 eV above the valence-band top and 4.74 eV below the conduction-band bottom. It takes more than one electron at once (negative U), and there the charge +3 lies 1.33 eV higher. (+2/0) lies 2.03 eV above the valence-band top and 3.68 eV below the conduction-band bottom. It takes more than one electron at once (negative U), and there the charge +1 lies 0.38 eV higher. No negative state was found to be stable in the gap.", "Counting from the valence-band top, the study from r²SCAN's energies, in HSE06's gap of 5.69 eV on r²SCAN's structure, has (+6/+4) at 0.76 eV; (+4/+2) at 1.45 eV; (+2/0) at 1.89 eV.", "At a charge of 0, it has 4 Sc at 2.32 to 2.49 Å and 2 O at 2.70 to 2.82 Å, where O had 4 Sc at 2.08 to 2.15 Å and 2 O at 2.74 to 2.86 Å, and lies 0.3 Å off the site. At a charge of +2, it has 1 O at 1.68 Å, where O had 4 Sc at 2.08 to 2.15 Å (of which 4 Sc are now 2.33 to 3.03 Å away), and lies 0.8 Å off the site. At a charge of +4, it has 2 O at 1.60 Å, where O had 4 Sc at 2.08 to 2.15 Å (of which 4 Sc are now 2.48 to 3.73 Å away), and lies 1.8 Å off the site, and one Sc atom has moved 1.5 Å away from the defect's site. At a charge of +6, it has 3 O at 1.50 to 1.54 Å, where O had 4 Sc at 2.08 to 2.15 Å (of which 4 Sc are now 2.87 to 3.95 Å away), and lies 1.8 Å off the site, and one Sc atom has moved 1.5 Å away from the defect's site.", "The defect's own relaxation in HSE06 gained 0.05 eV at +6, 0.07 eV at +5, 0.05 eV at +4, 0.05 eV at +3, 0.03 eV at +2, 0.03 eV at +1 and 0.00 eV at 0.", "The following capture's numbers are only for information, and aren't settled, since one of its two states isn't counted as stable. At a charge of +2 the defect can capture an electron from the conduction-band bottom, which frees 3.30 eV. The atoms then move, by 2.7 amu^½ Å in mass-weighted distance, and give 2.05 eV to phonons, so the emission peaks at 1.25 eV. Of that relaxation, 0.31 eV is the correction for the cell's size, mostly for the ions' polarisation beyond it. The motion and its forces are only those within the cell. By the forces that set off that motion, the phonons' mean energy is 58 meV, and so the Huang–Rhys factor is 35. That makes the band 0.81 eV wide at half its height in the cold, and 0.90 eV at 300 K. The two states' parabolas cross 0.19 eV up, which is the classical barrier to capture without light. Any error in HSE06's gap passes into these energies. This capture is at the level (+2/+1), 2.41 eV above the valence-band top and 3.30 eV below the conduction-band bottom. That isn't among the levels above, since the state at a charge of +1 misses being stable by 0.38 eV where it comes nearest. In that state, with one unpaired electron and 76% of the atoms' spin on one S and one O, it has 1 O at 2.29 Å and 4 Sc at 2.32 to 2.75 Å, where O had 4 Sc at 2.08 to 2.15 Å, and lies 0.5 Å off the site.", "At a charge of +6 the correction for the cell's size is 3.3 eV. It takes the charge as a point, and hasn't been tested here at so high a charge, so what rests on that state is less sure than usual.", "HSE06 often makes so wide a gap too narrow, by a few tenths of an eV or, in the widest, by over 2 eV, so levels may lie further from one edge or both than is given, and one just inside the true gap may be missed."], "on DD-RSH-CAM": ["Our DFT code then relaxed the perfect cell and eight of the defect's structures in DD-RSH-CAM, on the same lattice. The perfect cell's atoms moved by up to 0.01 Å, which gained 0.05 eV, and the defect's structures were given the same moves beforehand. The valence-band top and the gap of 7.28 eV are DD-RSH-CAM's by our DFT code for the crystal's own cell, whose atoms were relaxed likewise, but on a k-mesh and with its symmetry kept. That widened the gap by 0.05 eV. DD-RSH-CAM's share of exact exchange falls from 100% at short range to 24% at long range, which is the inverse of the crystal's electronic permittivity, and is half way between at 0.3 Å.", "At each structure's end our DFT code searched for a lower electronic state, with the net spin free. The atoms were held in that search, so it can miss a state that is lower only once they have moved. For the states that count it found none more than 0.03 eV lower.", "With r²SCAN, VASP also relaxed the states that are stable or nearly so in a larger supercell, of 160 atoms whose images lie 13.9 Å apart, and corrected them likewise. That changed their energies by +0.29 eV at +6, +0.11 eV at +5, +0.10 eV at +4, +0.15 eV at +3, +0.02 eV at +2, −0.05 eV at +1 and −0.04 eV at 0. DD-RSH-CAM wasn't run in that cell, and its energies at those charges are given the same changes. Any other charge takes the change of the nearest one that was repeated without a trapped carrier. Where its own hole is spread and not trapped, that state takes the change of the one without it.", "As the Fermi level rises through the gap, the defect's charge goes from +6 to +4, then +2, then 0. (+6/+4) lies 1.92 eV above the valence-band top and 5.36 eV below the conduction-band bottom. It takes more than one electron at once (negative U), and there the charge +5 lies 0.53 eV higher. (+4/+2) lies 2.41 eV above the valence-band top and 4.87 eV below the conduction-band bottom. It takes more than one electron at once (negative U), and there the charge +3 lies 1.39 eV higher. (+2/0) lies 2.85 eV above the valence-band top and 4.43 eV below the conduction-band bottom. It takes more than one electron at once (negative U), and there the charge +1 lies 0.39 eV higher. No negative state was found to be stable in the gap.", "Counting from the valence-band top, the study from r²SCAN's energies, in HSE06's gap of 5.7 eV, has (+6/+4) at 0.76 eV; (+4/+2) at 1.45 eV; (+2/0) at 1.89 eV. That puts (+6/+4) 4.93 eV, (+4/+2) 4.24 eV and (+2/0) 3.80 eV below HSE06's conduction-band bottom.", "At a charge of 0, it has 4 Sc at 2.32 to 2.50 Å and 2 O at 2.70 to 2.82 Å, where O had 4 Sc at 2.08 to 2.15 Å and 2 O at 2.73 to 2.87 Å, and lies 0.3 Å off the site. At a charge of +2, it has 1 O at 1.66 Å, where O had 4 Sc at 2.08 to 2.15 Å (of which 4 Sc are now 2.33 to 3.05 Å away), and lies 0.8 Å off the site.", "The defect's own relaxation in DD-RSH-CAM gained 0.17 eV at +6, 0.18 eV at +5, 0.13 eV at +4, 0.12 eV at +3, 0.08 eV at +2, 0.04 eV at +1 and 0.01 eV at 0.", "The following capture's numbers are only for information, and aren't settled, since one of its two states isn't counted as stable. At a charge of +2 the defect can capture an electron from the conduction-band bottom, which frees 4.04 eV. The atoms then move, by 2.6 amu^½ Å in mass-weighted distance, and give 2.21 eV to phonons, so the emission peaks at 1.83 eV. Of that relaxation, 0.32 eV is the correction for the cell's size, mostly for the ions' polarisation beyond it. The motion and its forces are only those within the cell. By the forces that set off that motion, the phonons' mean energy is 59 meV, and so the Huang–Rhys factor is 37. That makes the band 0.85 eV wide at half its height in the cold, and 0.94 eV at 300 K. The two states' parabolas cross 0.38 eV up, which is the classical barrier to capture without light. Any error in DD-RSH-CAM's gap passes into these energies. This capture is at the level (+2/+1), 3.24 eV above the valence-band top and 4.04 eV below the conduction-band bottom. That isn't among the levels above, since the state at a charge of +1 misses being stable by 0.39 eV where it comes nearest. In that state, with one unpaired electron and 80% of the atoms' spin on one S and one O, it has 1 O at 2.26 Å and 3 Sc at 2.32 to 2.46 Å, where O had 4 Sc at 2.08 to 2.15 Å (of which 1 Sc is now 2.78 Å away), and lies 0.6 Å off the site.", "At a charge of +6 the correction for the cell's size is 3.3 eV. It takes the charge as a point, and hasn't been tested here at so high a charge, so what rests on that state is less sure than usual.", "In our tests on oxides of Zn, Cd or main-group metals, DD-RSH-CAM's gap was usually wider than the measured one, in nine of them by 0.7 eV on average. So this gap may be too wide, and levels may lie nearer one edge or both than is given."]}, "run_times": ["HSE06 single point, with a search for lower states, in our DFT code (80 atoms): 18 s on one H200.", "HSE06 relaxation, with a search for lower states, in our DFT code (80 atoms): 15 s on one H200.", "HSE06 band edges of the host in our DFT code (40 atoms): 44 s on 16 vCPUs (AMD EPYC).", "HSE06 relaxation of the host's own cell in our DFT code (40 atoms): 368 s on 8 vCPUs (Intel Xeon).", "HSE06 band edges of the host in our DFT code (40 atoms): 79 s on 8 vCPUs (AMD EPYC).", "HSE06 relaxation, with a search for lower states, in our DFT code, 8 runs (80 atoms): 601 to 4,254 s each on 8 vCPUs (AMD EPYC, Intel Xeon).", "DD-RSH-CAM single point, with a search for lower states, in our DFT code, 2 runs (80 atoms): 509 to 728 s each on 8 vCPUs (AMD EPYC).", "DD-RSH-CAM relaxation, with a search for lower states, in our DFT code, 9 runs (80 atoms): 453 to 2,988 s each on 8 vCPUs (AMD EPYC, Intel Xeon).", "DD-RSH-CAM band edges of the host in our DFT code, 2 runs (40 atoms): 67 to 193 s each on 16 vCPUs (AMD EPYC, Intel Xeon).", "DD-RSH-CAM relaxation of the host's own cell in our DFT code (40 atoms): 847 s on 8 vCPUs (Intel Xeon).", "HSE06 single point, with a search for lower states, in our DFT code (80 atoms): 936 s on 8 vCPUs (Intel Xeon).", "HSE06 single point of a reference in our DFT code, 2 runs (2 to 32 atoms): 10 to 114 s each on 8 vCPUs (AMD EPYC).", "r²SCAN single point, with a search for lower states, in our DFT code, 5 runs (80 atoms): 51 to 138 s each on 8 vCPUs (AMD EPYC, Intel Xeon).", "r²SCAN single point of a reference in our DFT code, 2 runs (2 to 32 atoms): 9 to 12 s each on 8 vCPUs (AMD EPYC).", "G₀W₀ of the host in our DFT code (40 atoms): 17 s on 16 vCPUs (AMD EPYC).", "G₀W₀ of a doped supercell in our DFT code, 4 runs (80 atoms): 126 to 223 s each on 16 vCPUs (Intel Xeon)."]}